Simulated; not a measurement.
{"formula": "Ni2FeGe", "space_group": "P4/mmm", "property": "electric field gradients and quadrupole couplings", "method": {"name": "r²SCAN", "program": "our DFT code", "known_error": "In our tests on 74 crystals, none a known magnet or with a U, 83 quadrupole couplings lay typically 10% from the measured ones, but small ones can be far off, and in four salts with nearly degenerate d orbitals Fe's Mössbauer splittings were mostly 1.6 to 3 times too large."}, "notes": ["The gradients are for atoms at rest. Vzz is the tensor's principal value of largest size. A coupling is the size of eQVzz/h, for the isotope's tabulated quadrupole moment Q (Stone, IAEA, INDC(NDS)-0833, 2021).", "The gradient at Ni is less sure than the known error says. In our repeats of gradients over 0.3 × 10²¹ V/m² that passed our other checks, our DFT code's and VASP's sizes differed by over a quarter at 17 of 48 sites of Ni and 12 of 44 of Ir, against 4% of all others.", "The gradients are those of the magnetic state, whose order, uneven filling of the orbitals or slight distortion can give a site a gradient or an asymmetry that the structure's symmetry forbids. Where it makes a site's atoms differ, the largest is given. An NQR line leaves out the hyperfine field of that order, which would split it.", "The remaining notes are on the crystal's structure and ground state.", "r²SCAN puts the magnetic metals Cr, Fe and Co too low in energy beside many of their compounds, so one that has been made can seem unstable, most of all where that element is among its competing phases.", "r²SCAN can give a metal moments that are too large, or that the real one lacks, and can choose the wrong order."], "caution": "Some of these results are doubtful; see the notes after them.", "values": {"sites": {"Ni": {"Vzz_1e21_V_per_m2": -3.36, "asymmetry": 0.21, "isotope": "61Ni", "quadrupole_coupling_size_MHz": 13.2, "highest_NQR_line_MHz": 6.63}, "Fe": {"Vzz_1e21_V_per_m2": 1.39, "asymmetry": 0.0}, "Ge": {"Vzz_1e21_V_per_m2": 2.68, "asymmetry": 0.0, "Vzz_axis": "along c", "isotope": "73Ge", "quadrupole_coupling_size_MHz": 12.7, "highest_NQR_line_MHz": 2.11}}}, "structure": {"cell": {"a": 3.584, "c": 3.596}, "sites": [["Ni", "2e", 0, 0.5, 0.5], ["Fe", "1a", 0, 0, 0], ["Ge", "1c", 0.5, 0.5, 0]], "relaxed_in": "r²SCAN", "starting_structure": "a calculated one from the Alexandria database"}, "ground_state": {"method": "r²SCAN", "program": "our DFT code", "energy_above_hull_meV_per_atom": 62, "magnetic_order": "antiferromagnetic"}, "notes_on_the_results": {"notes": ["By Löwdin's projections, Ge's p orbital along the axis of Vzz holds 1.06 electrons, and the two across it 1.10 each on average. These counts move charge from anions to cations, so they compare only between sites with like neighbours, and to about 0.03 electron. In our tests an imbalance of under 0.2 electron followed the gradient poorly.", "At Ni and Fe, a coarser mesh of k-points may change the gradient by up to a quarter, or by 0.04 × 10²¹ V/m² where it is small."]}, "run_times": {"this_property": ["Our DFT code, r²SCAN single point with electric field gradients, 2 runs (8 atoms, spin-polarised): 31 s (1,944 k-points) and 38 s (4,096 k-points) on 16 vCPUs (AMD EPYC).", "Our DFT code, r²SCAN single point (8 atoms, 968 k-points, spin-polarised): 48 s on 4 vCPUs (AMD EPYC).", "Together these used 22 vCPU-minutes."]}}